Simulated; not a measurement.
{"formula": "Cs2SrPu2O7", "space_group": "I4/mmm", "property": "relaxed structure and formation energy", "method": {"name": "r²SCAN", "program": "dft", "known_error": "On compounds of Pa to Cm in our tests, with or without rVV10, it missed over 50 measured formation enthalpies by 0.07 to 0.08 eV per atom and 147 volumes by 2.2% on average."}, "notes": ["A learned potential took the relaxation's first steps, and DFT finished it. No distortion of lower symmetry was looked for, except any that an order of spins or orbitals brings, so the crystal may be unstable against one.", "The hull is built from a list of measured and predicted phases of these elements, in the same method. Most of those were relaxed by a learned potential and then loosely by DFT, which in a few left the potential's cell as it was.", "In our tests the cohesive energies of Th to Cm missed by up to 1 eV per atom.", "The density takes Pu's mass number as 244.", "A label such as O1 counts that element's sites, in the structure's order.", "The formation energy is relative to bcc Cs, fcc Sr (ferromagnetic in r²SCAN, unlike the real metal; the moments lower that metal by about 8 meV per Sr atom), distorted δ-Pu (not its usual form, antiferromagnetic in r²SCAN, unlike the real metal) and O₂ molecules.", "Our list of phases has no other structure of this formula, so none was compared.", "A partly filled 5f shell has several states in r²SCAN, and a calculation can end in one that is up to 0.1 eV per atom above the lowest, with another gap and another ranking of the magnetic orders.", "The moments on plutonium are the spins alone, without the orbital moment, which opposes the spin and is usually as large or larger. The real moments on plutonium, and their order, may be quite different, or they may vanish.", "Plutonium has no stable isotope, so this crystal is radioactive.", "r²SCAN can choose the wrong magnetic order, or give one to a crystal that really has none."], "caution": "Some of these results are doubtful; see the notes after them.", "values": {"formation_energy_eV_per_atom": -2.81, "energy_above_hull_meV_per_atom": 24, "cohesive_energy_eV_per_atom": 5.27, "band_gap_eV": 0.94, "gap_is_direct": false, "least_direct_gap_eV": 1.03, "density_g_per_cm3": 7.17, "volume_Å3_per_atom": 18.41, "magnetic_order": "antiferromagnetic", "kind_of_order_is_decided_in_this_method": true, "net_moment_μB_per_formula_unit": 0.0, "dimensions_of_bonding": 3, "is_polar": false, "nearest_neighbours_Å": {"Pu–O": 1.97, "Sr–O": 2.85, "Cs–O": 3.1}, "neighbours": {"Cs": "9 O (4 at 3.10, 1 at 3.15 and 4 at 3.41 Å)", "Sr": "12 O (8 at 2.85 and 4 at 3.07 Å) [SrO₁₂ cuboctahedron]", "Pu": "6 O (1 at 1.97, 1 at 2.10 and 4 at 2.19 Å) [PuO₆ octahedron, uneven bonds, angles 83 to 97°]", "O1": "2 Pu at 2.10 Å (180° apart) and 4 Sr at 3.07 Å", "O2": "1 Pu at 1.97 Å and 5 Cs (4 at 3.10 and 1 at 3.15 Å)", "O3": "2 Pu at 2.19 Å (167° apart), 2 Sr at 2.85 Å and 2 Cs at 3.41 Å"}, "shortest_distances_of_other_pairs_Å": {"Sr–Pu": 3.72, "Cs–Pu": 3.89}, "lowest_mixture_of_other_formulas": [{"formula": "Cs2PuO4", "space_group": "I4/mmm", "share_of_atoms": 0.583, "formation_energy_eV_per_atom": -2.454, "structure_is_from": "the Materials Project"}, {"formula": "Sr2PuO4", "space_group": "Pbam", "share_of_atoms": 0.292, "formation_energy_eV_per_atom": -3.273, "structure_is_by_analogy": true}, {"formula": "PuO2", "space_group": "Fm-3m", "share_of_atoms": 0.125, "formation_energy_eV_per_atom": -3.581, "structure_is_from": "the Materials Project"}], "energy_above_that_mixture_meV_per_atom": 24}, "structure": {"cell": {"a": 4.343, "c": 23.429}, "sites": [["Cs", "4e", 0, 0, 0.1914], ["Sr", "2a", 0, 0, 0], ["Pu", "4e", 0, 0, 0.4103], ["O", "2b", 0, 0, 0.5], ["O", "4e", 0, 0, 0.326], ["O", "8g", 0, 0.5, 0.0791]], "relaxed_in": "r²SCAN", "before_relaxation": {"source": "a calculated one from the Alexandria database", "space_group": "I4/mmm", "cell": {"a": 4.358, "c": 23.812}, "sites": [["Cs", "4e", 0, 0, 0.19], ["Sr", "2a", 0, 0, 0], ["Pu", "4e", 0, 0, 0.4116], ["O", "2b", 0, 0, 0.5], ["O", "4e", 0, 0, 0.3281], ["O", "8g", 0, 0.5, 0.0785]]}}, "notes_on_the_results": {"notes": ["Through its 12 O, Sr shares faces with 4 Sr and 8 Pu, and corners with 4 Sr. Through its 6 O, Pu shares faces with 4 Sr, and corners with 5 Pu (Pu–O–Pu 167 to 180°). That count leaves out Cs.", "A distortion to a lower symmetry strains the crystal by up to 0.2% and shifts atoms by up to 0.03 Å, which is averaged out in the structure that is given.", "The band gap is indirect, from Γ to the zone-boundary point k = (0.5, 0.5, 0). The least direct gap lies at the zone-boundary point k = (0.5, 0, 0.5). r²SCAN puts the filled 5f levels of plutonium too high and the empty ones too low, so the real gap may be much wider than r²SCAN's, as it was by 1.5 to 2 eV in our tests of three dioxides. Here k is in the reciprocal axes of the conventional cell.", "Its bands and formation energy have no values with spin–orbit coupling, since the further runs for that didn't find the crystal's gap again, even without the coupling. In r²SCAN their gaps are 0.94 eV with it and 0.50 eV without it, on their own k-mesh."]}, "run_times": {"relaxation_and_ground_state": ["The learned potential PET-OMat, first guess at the structure, which DFT may not use (12 atoms): 10 s on 4 vCPUs (AMD EPYC).", "r²SCAN single point, 13 runs: from 14 s (12 atoms, 100 k-points, light settings) to 89 s (12 atoms, 64 k-points, spin-polarised, light settings) on 4 vCPUs (Intel Xeon), summing to 9.3 min.", "r²SCAN single point, 23 runs (spin-polarised): from 24 s (12 atoms, 64 k-points, light settings) to 9.2 min (24 atoms, 120 k-points) on 16 vCPUs, summing to 49 min.", "r²SCAN relaxation, 5 runs (spin-polarised): from 79 s (12 atoms, 243 k-points, 7 steps) to 6.0 min (24 atoms, 60 k-points, 5 steps) on 16 vCPUs (Intel Xeon), summing to 16 min.", "r²SCAN single point with band energies, 3 runs (12 atoms, 200 k-points, spin-polarised): from 4.0 min (bands at 15 k-points) to 4.8 min (bands at 166 k-points) on 16 vCPUs (Intel Xeon), summing to 13 min.", "r²SCAN single point with band energies (12 atoms, 60 k-points, bands at 13 k-points, spin-polarised): 5.3 min on 4 vCPUs (Intel Xeon).", "r²SCAN+SOC single point with band energies (12 atoms, 60 k-points, bands at 13 k-points): 3.3 min on 16 vCPUs (Intel Xeon).", "Together these used 23 vCPU-hours."]}}